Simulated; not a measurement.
{"formula": "Fe5B2", "space_group": "Cmmm", "property": "phonon-limited electrical resistivity", "method": {"name": "Harmonic phonons and their coupling to each spin's electrons by linear response in PBEsol, without spin–orbit coupling, and then the Boltzmann equation with the spins held in the ground state's order, whose result our own script scales to the converged plasma energies", "program": "dft", "known_error": "It leaves out magnons and disorder of the spins, and in our tests it gave 0.24 to 0.79 times the measured resistivities of seven magnets that are ordered at 300 K, and Fe's current a polarisation of 21%, against 77% measured in a film (arXiv:2412.20531)."}, "notes": ["The mesh of phonons stands for a supercell 11 Å wide.", "The resistivity that is given without an axis is the inverse of the conductivity's mean over directions, any mean free path is a mean too, and each plasma energy a root mean square.", "Magnons and disorder of the spins are left out. They add to the resistivity and mix the two spins' currents, the more so the nearer the ordering temperature is, which isn't calculated here.", "A magnet's phonons are interpolated plainly, with no correction from the mesh for the Fermi surface, which can put λ a fifth or more off.", "These numbers are for spins that are held in order, which can itself make directions differ. If the real crystal orders only below 300 K, or not at all, then at 300 K its current isn't polarised, and any disordered moments may scatter more than the phonons do.", "It's in PBEsol since we don't run r²SCAN's linear response on magnets.", "The remaining notes are on the crystal's structure and ground state.", "r²SCAN puts the magnetic metals Cr, Fe and Co too low in energy beside many of their compounds, so one that has been made can seem unstable, most of all where that element is among its competing phases.", "r²SCAN can give a metal moments that are too large, or that the real one lacks, and can choose the wrong order."], "caution": "Some of these results are doubtful; see the notes after them.", "structure": {"cell": {"a": 2.9, "b": 16.402, "c": 2.862}, "sites": [["Fe", "2a", 0, 0, 0], ["Fe", "4i", 0, 0.1797, 0], ["Fe", "4j", 0, 0.4138, 0.5], ["B", "4j", 0, 0.2805, 0.5]], "relaxed_in": "r²SCAN", "starting_structure": "a calculated one from the Alexandria database"}, "values": {"resistivity_300K_microohm_cm": 17, "resistivity_by_axis_300K_microohm_cm": {"a": 15, "b": 20, "c": 16}, "current_weighted_mean_free_path_300K_nm": 8.3, "currents_spin_polarisation_towards_the_majority_percent": 52, "largest_size_of_that_polarisation_along_any_direction_percent": 62, "carriers_by_spin": {"majority": {"plasma_energy_eV": 3.1, "states_at_fermi_level_per_eV_per_atom": 0.26, "electron_phonon_coupling_lambda": 0.23, "transport_electron_phonon_coupling": 0.23}, "minority": {"plasma_energy_eV": 2.5, "states_at_fermi_level_per_eV_per_atom": 0.31, "electron_phonon_coupling_lambda": 0.44, "transport_electron_phonon_coupling": 0.44}}}, "ground_state": {"method": "r²SCAN", "program": "dft", "energy_above_hull_meV_per_atom": 21, "magnetic_order": "ferromagnetic"}, "notes_on_the_results": {"notes": ["The values aren't for the structure given, but for the one to which it relaxes again in PBEsol, where its volume is 4.9% smaller and its cell's proportions change by 2%. The moments within its atoms' spheres are 21% below the ground state's, and its net moment is 10.04 μB per formula unit, against the ground state's 12.20.", "The current is shared between the spins by Ziman's formula, as if only phonons scattered, and no collision flipped a spin. Its polarisation is then +52% in the mean over directions, and runs from +44% to +62% with the direction.", "Any mean free path isn't scaled to the converged plasma energies, and its convergence wasn't checked. With an eighth of the points on the mesh for the Fermi surface, the resistivity differs by up to 2%. For any spin that carries much of the current, the full mesh's density of states is within 3% of the converged one. The phonons' own mesh wasn't refined. At q = (0, 1, 0), q = (0, 1, 0.5), q = (0.5, 0.5, 0) and q = (0.5, 0.5, 0.5) in the reciprocal axes of the cell that is given, where a distortion would double the primitive cell, the phonons are merely interpolated, so an instability there could be missed."]}, "run_times": {"this_property": ["PBEsol single point, 2 runs (7 atoms, spin-polarised): 5 s (128 k-points) and 17 s (1,440 k-points) on 4 vCPUs (Intel Xeon 6975P-C).", "PBEsol relaxation (7 atoms, 640 k-points, spin-polarised, 6 steps): 12 s on 16 vCPUs (AMD EPYC).", "PBEsol DFPT electron–phonon coupling with its ground state and Boltzmann resistivity (7 atoms, 540 k-points, 20-point q-mesh, 10,240-point fine k- and q-mesh, spin-polarised): 45 min on 60 vCPUs (Intel Xeon).", "Together these used 45 vCPU-hours."]}}